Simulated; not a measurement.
{"capacitor": "A film of wurtzite Al₀.₆₇Sc₀.₃₃N (0001), 8 cation planes thick, at the polar bulk's lattice, between Pt(111) electrodes, with Mg in place of all the outermost cations at the top face", "model": "It's a periodic stack at 0 K, which starts as one domain with abrupt, coherent interfaces, though the search may move their outermost anions. One slab of the electrode joins the film's top to the next image's bottom, which shorts the capacitor. The cell's area is 27.6 Å², each plane has 3 of the film's cations, and the electrodes are strained onto it. The alloy is one ordered arrangement, with the same composition in every layer, and its rarer cations in zigzag chains of neighbours across the film, so its gap can differ from a random alloy's. Unless a change is named, the film starts stoichiometric, in whole bilayers. Polarisation is counted from the flat, layered form's, so it points to the metal-polar face.", "method": "Plane-wave PAW DFT in VASP 6.6.1 at 520 eV, with 6 irreducible k-points, Gaussian smearing of 0.15 eV and no spin. For each face the learned potential PET-MAD proposed structures, from a basin-hopping search of the registry and the outermost atoms' places, at one orientation of the electrode. Where it found several low ones, they were ranked by three DFT steps each, in a film of 6 cation planes whose middle was held as in the bulk. The whole stack's atoms and its third cell vector were then relaxed in r²SCAN+rVV10, with PET-MAD proposing the steps. Every other method is a single point on that structure. A barrier is the distance from the Fermi level to the film's band edge, extrapolated to its outermost cations along the straight line of the electrostatic potential at its middle's atoms, whose slope is the field. In a polar (001) fluorite that line is fitted with a tail from each face, which falls to 31% a plane, so its field is the one that the middle would have without the faces' distortions. r²SCAN+rVV10's edges are those of a crystal that repeats the film's middle, on a Γ-centred mesh and without spin–orbit coupling. Each other method's edges are those, moved by its difference from r²SCAN+rVV10 in the bulk. r²SCAN+rVV10, PBEsol, LDA and RPBE, whose gaps are too small, are each self-consistent in the whole stack, as is TASK, whose gap is wider. The values with HSE06's edges keep r²SCAN+rVV10's potential and Fermi level in the stack. The polarisation is the Berry phase of the crystal that repeats the middle, and the displacement field adds the electrons' response to the film's field, by PBEsol's optical permittivity. A layer's offset is null where it lacks a fifth or more of the bulk's anions. A contact is a pair within 1.2 times the sum of its covalent radii, and isn't a bond where anions lie between two metals.", "known_errors": "These ideal interfaces miss our marks against measured ones, which are rough, oxidised and full of defects. Our 52 barriers with HSE06's edges are a mean of 0.6 eV (28%) off, counting three that we couldn't calculate as wholly wrong, and their changes between electrodes 0.47 eV (94%), with 71% of signs right. In GaN the Fermi level always came out too near the valence band, by up to 1.2 eV. In our own tests, HSE06 in the whole stack differed from its edges alone by a mean of 0.15 eV, and by up to 0.7 (25%). An electrode twice as thick moved two stacks' barriers by up to 0.07 eV (3%), and Quantum ESPRESSO matched VASP's PBEsol barriers to a mean of 0.01 eV (under 1%). The barriers' changes on switching also miss our mark. Eight are a mean of 0.7 eV (130%) from measured ones, which is worse than guessing no change. SrRuO₃'s screening length on BaTiO₃ is 2.1 and 3.4 times two measured ones. An electrode twice as thick moved two stacks' changes by 0.05 eV (14 and 10%). These energies have no measured values to be checked against. Faces of nearly the same energy can have very different barriers, and the search can miss a lower one. Between HfO₂, Hf₀.₅Zr₀.₅O₂ and ZrO₂ on one electrode, beyond the usual shift between those films, 30% of the barriers differed by over 0.25 eV (14% of their mean), and the worst by 2.5 eV, which can reverse the change on switching. So such a difference may come from the face that was found, and not from the film or electrode.", "numerical_checks": {"polarised_upwards": "The relaxation took 8 DFT points, and left a largest force of 0.024 eV/Å. A single point with spin ended with no moment over 0.05 µB.", "polarised_downwards": "The relaxation took 5 DFT points, and left a largest force of 0.027 eV/Å. A single point with spin ended with moments of up to 0.29 µB, on Pt, and an energy 0.027 eV a cell lower. A finer k-mesh moves PBEsol's barriers by up to 0.009 eV (0.3% of its gap), and the voltage across the film from 0.001 to 0.016 V. Spin moves r²SCAN+rVV10's barriers by up to 0.003 eV (0.1% of its gap), and the voltage across the film from 0.057 to 0.058 V (by 2%)."}, "doubts": ["Some of these results are doubtful; see the notes after them."], "the_film's_bulk": {"lattice": "stress-free", "atoms_in_its_cell": 12, "that_cell's_r²SCAN+rVV10_edges_A": [5.636, 5.657, 4.96], "angles_deg": [90.0, 90.0, 119.9], "gaps_eV": {"r²SCAN+rVV10": 3.28, "PBEsol": 2.8, "LDA": 2.75, "RPBE": 2.94, "TASK": 3.93, "HSE06": 4.2}, "the_polar_phase's_r²SCAN+rVV10_polarisation_across_the_film_uC_per_cm2": 106.3, "its_PBEsol_optical_permittivity": 5.7}, "the_electrodes": {"crystal": "fcc Pt", "face": "Pt(111)", "r²SCAN+rVV10_bulk_a_b_c_A": [3.935, 3.935, 3.935], "principal_strains_to_fit_the_film_percent": [1.8, 1.3], "atomic_planes": 5, "atoms_in_its_first_plane": {"Pt": 4}}, "what_the_change_does": {"about": "These are against the same capacitor with no change. The changed face was searched afresh, so they include any change in its reconstruction or registry, which can outweigh a small change's own effect.", "without_the_change": "It stays polar, with 102% of the bulk's polarisation across its middle.", "polarised_upwards": {"outcome": "Its middle is no longer one crystal: its layers differ, or its cells side by side do, as in domains. So no barrier or polarisation is given."}, "polarised_downwards": {"outcome": "It stays polar, with 100% of the bulk's polarisation across its middle.", "shift_of_the_top's_electron_barrier_eV": {"r²SCAN+rVV10": 0.3, "PBEsol": 0.23, "LDA": 0.23, "RPBE": 0.23, "TASK": 0.36, "the_methods_agree_in_sign": "yes"}}}, "polarised_upwards": {"outcome": "Its middle is no longer one crystal: its layers differ, or its cells side by side do, as in domains. So no barrier or polarisation is given.", "between_the_outermost_cation_planes_A": 17.74, "r²SCAN+rVV10_cation_planes_from_the_bottom": {"height_A": [0.0, 2.5, 4.99, 7.47, 9.93, 12.38, 14.79, 17.74], "cations'_offset_above_their_layer's_anions_A": [0.42, 0.5, 0.5, 0.5, 0.48, 0.48, 0.45, 0.15], "that_offset_in_the_bulk_A": [0.5, 0.5, 0.5, 0.5, 0.5, 0.5, 0.5, 0.5], "states_at_the_Fermi_level_per_eV_and_cation": [0.02, 0.0028, 0.00032, 6e-05, 0.00013, 0.00028, 0.015, 0.0072], "cations'_mean_Bader_charge_e": [2.24, 2.24, 2.24, 2.24, 2.24, 2.24, 2.23, 1.66]}, "r²SCAN+rVV10_interfaces": {"bottom": {"outermost_cations_to_the_electrode's_first_plane_A": 2.57, "that_plane's_buckling_A": 0.41, "outermost_non-metals'_heights_beyond_those_cations_A": {"N": [0.29, 0.49, 0.49]}, "contacts_from_the_film_to_the_electrode": [{"pair": "N–Pt", "per_nm2": 10.9, "shortest_and_mean_A": [2.09, 2.12]}, {"pair": "Sc–Pt", "per_nm2": 14.5, "shortest_and_mean_A": [2.65, 3.3]}, {"pair": "Al–Pt", "per_nm2": 21.7, "shortest_and_mean_A": [3.0, 3.05]}], "Bader_charge_of_the_electrode's_nearer_half_e_per_nm2": 0.5, "outermost_non-metals'_mean_Bader_charges_e": {"N": -1.84}, "search": "PET-MAD relaxed 192 structures, and DFT tried 4. In J/m² over the chosen one they had 0.00, 0.01, 0.24, 0.23 in r²SCAN+rVV10, roughly, and 0.00, 0.07, 0.19, 0.21 on PET-MAD."}, "top": {"outermost_cations_to_the_electrode's_first_plane_A": 2.44, "that_plane's_buckling_A": 0.04, "outermost_non-metals'_heights_beyond_those_cations_A": {"N": [-0.9, -0.7, 1.16]}, "contacts_from_the_film_to_the_electrode": [{"pair": "N–Pt", "per_nm2": 10.9, "shortest_and_mean_A": [2.08, 2.08]}, {"pair": "Mg–Pt", "per_nm2": 25.3, "shortest_and_mean_A": [2.64, 2.91]}], "the_film_is_reconstructed_here": "Its last bilayer has flipped over, with N outside its cations, and its atoms under the outermost cations lie up to 0.6 Å from the bulk's sites.", "Bader_charge_of_the_electrode's_nearer_half_e_per_nm2": -2.02, "outermost_non-metals'_mean_Bader_charges_e": {"N": -1.87}, "search": "PET-MAD relaxed 192 structures, and DFT tried 2. In J/m² over the chosen one they had 0.00, 0.31 in r²SCAN+rVV10, roughly, and 0.00, 0.27 on PET-MAD."}}, "r²SCAN+rVV10_structure": {"formula": "N24Sc7Al14Mg3Pt20", "cell_A": [[5.636, 0.0, 0.0], [-2.818, 4.905, 0.0], [-2.845, 1.596, 31.78]], "atoms_x_y_z_A": "Pt 2.83 3.26 -4.88; Pt 4.15 0.84 -4.88; Pt 1.41 0.90 -4.85; Pt -0.03 3.32 -4.76; Pt 5.59 0.01 -2.83; Pt 4.29 2.33 -2.51; Pt 1.46 2.60 -2.51; Pt -0.21 4.87 -2.42; N 4.56 1.85 -0.49; N 1.74 3.06 -0.49; N 2.10 0.00 -0.29; Sc 5.58 0.00 -0.17; Al 2.82 1.67 0.08; Al 0.00 3.23 0.09; N 0.07 3.12 1.97; N 2.89 1.78 1.97; N 5.48 0.00 2.07; Sc 1.92 0.00 2.44; Al 4.68 1.67 2.53; Al 1.86 3.24 2.53; N 4.61 1.77 4.42; N 1.79 3.14 4.42; N 2.01 0.00 4.62; Sc 5.56 0.00 4.96; Al 0.01 3.22 4.99; Al 2.82 1.68 5.01; N 0.09 3.12 6.87; N 2.91 1.78 6.90; N 2.68 4.90 7.15; Sc -0.85 4.90 7.41; Al -0.95 1.70 7.50; Al 1.85 3.21 7.50; N -1.03 1.82 9.37; N 1.75 3.10 9.37; N -0.78 4.90 9.60; Sc 2.73 4.90 9.79; Al 2.83 1.70 9.96; Al 0.01 3.22 10.04; N 2.91 1.81 11.81; N 5.44 0.00 11.90; N 0.08 3.12 11.99; Sc 1.87 0.08 12.25; Al 4.64 1.60 12.45; Al 1.94 3.26 12.45; Al 0.01 3.25 14.31; N 1.84 3.12 14.33; N 4.62 1.73 14.34; N -0.78 4.90 14.35; Al 2.83 1.62 15.03; Sc 2.83 4.88 15.05; N 2.83 1.63 16.85; N 2.83 4.89 17.04; Mg 1.85 0.16 17.72; Mg 4.59 1.49 17.74; Mg 2.09 3.21 17.77; N -0.05 3.28 18.90; Pt 1.35 2.42 20.17; Pt 4.14 2.47 20.17; Pt 2.79 0.03 20.18; Pt 5.58 0.01 20.20; Pt 2.76 1.64 22.36; Pt 1.37 4.08 22.50; Pt -1.47 4.10 22.50; Pt -0.07 1.62 22.50; Pt -0.05 3.27 24.68; Pt 1.36 0.82 24.71; Pt 2.76 3.27 24.72; Pt 4.17 0.82 24.72"}}, "polarised_downwards": {"outcome": "It stays polar, with 100% of the bulk's polarisation across its middle.", "between_the_outermost_cation_planes_A": 17.46, "barriers_at_the_bottom_and_top_eV": {"HSE06's edges on r²SCAN+rVV10's line-up": {"for_electrons": [2.45, 2.51], "for_holes": [1.73, 1.67]}, "r²SCAN+rVV10": {"for_electrons": [2.11, 2.17], "for_holes": [1.15, 1.1]}, "PBEsol": {"for_electrons": [1.78, 1.78], "for_holes": [1.0, 1.0]}, "LDA": {"for_electrons": [1.73, 1.74], "for_holes": [1.0, 0.99]}, "RPBE": {"for_electrons": [1.88, 1.89], "for_holes": [1.04, 1.04]}, "TASK": {"for_electrons": [2.62, 2.72], "for_holes": [1.29, 1.19]}, "PBEsol_on_a_finer_k-mesh": {"for_electrons": [1.77, 1.78], "for_holes": [1.01, 1.0]}, "r²SCAN+rVV10_with_spin": {"for_electrons": [2.11, 2.17], "for_holes": [1.16, 1.1]}}, "upward_field_in_the_film_MV_per_cm": {"r²SCAN+rVV10": 0.3, "PBEsol": 0.0, "LDA": 0.1, "RPBE": 0.0, "TASK": 0.6}, "r²SCAN+rVV10_in_the_middle": {"upward_polarisation_of_its_structure_at_no_field_uC_per_cm2": -105.8, "upward_displacement_field_uC_per_cm2": -105.6, "strain_across_the_film_percent": 0.0}, "r²SCAN+rVV10_cation_planes_from_the_bottom": {"height_A": [0.0, 2.53, 5.01, 7.49, 9.97, 12.45, 14.93, 17.46], "cations'_offset_above_their_layer's_anions_A": [-0.55, -0.5, -0.5, -0.5, -0.5, -0.5, -0.51, -0.94], "that_offset_in_the_bulk_A": [-0.5, -0.5, -0.5, -0.5, -0.5, -0.5, -0.5, -0.5], "states_at_the_Fermi_level_per_eV_and_cation": [0.018, 0.0091, 0.00074, 0.00033, 9.8e-05, 0.00037, 0.0016, 0.015], "cations'_mean_Bader_charge_e": [2.2, 2.24, 2.24, 2.24, 2.24, 2.24, 2.24, 1.67]}, "r²SCAN+rVV10_interfaces": {"bottom": {"outermost_cations_to_the_electrode's_first_plane_A": 2.4, "that_plane's_buckling_A": 0.11, "outermost_non-metals'_heights_beyond_those_cations_A": {"N": [-0.62, -0.62, -0.42]}, "contacts_from_the_film_to_the_electrode": [{"pair": "Al–Pt", "per_nm2": 10.9, "shortest_and_mean_A": [2.51, 2.7]}, {"pair": "Sc–Pt", "per_nm2": 14.5, "shortest_and_mean_A": [2.67, 3.14]}], "Bader_charge_of_the_electrode's_nearer_half_e_per_nm2": -5.28, "outermost_non-metals'_mean_Bader_charges_e": {"N": -2.19}, "search": "PET-MAD relaxed 192 structures, and DFT tried 4. In J/m² over the chosen one they had 0.00, 0.02, 0.01, 0.26 in r²SCAN+rVV10, roughly, and 0.00, 0.01, 0.03, 0.30 on PET-MAD."}, "top": {"outermost_cations_to_the_electrode's_first_plane_A": 2.51, "that_plane's_buckling_A": 0.02, "outermost_non-metals'_heights_beyond_those_cations_A": {"N": [0.46, 1.14, 1.23]}, "contacts_from_the_film_to_the_electrode": [{"pair": "N–Pt", "per_nm2": 25.3, "shortest_and_mean_A": [2.05, 2.1]}, {"pair": "Mg–Pt", "per_nm2": 21.7, "shortest_and_mean_A": [2.65, 2.93]}], "Bader_charge_of_the_electrode's_nearer_half_e_per_nm2": 3.0, "outermost_non-metals'_mean_Bader_charges_e": {"N": -1.45}, "search": "PET-MAD relaxed 192 structures, and DFT tried 4. In J/m² over the chosen one they had 0.00, 0.20, 0.27, 0.27 in r²SCAN+rVV10, roughly, and 0.00, 0.05, 0.07, 0.21 on PET-MAD."}}, "r²SCAN+rVV10_structure": {"formula": "N24Mg3Al14Sc7Pt20", "cell_A": [[5.636, 0.0, 0.0], [-2.818, 4.905, 0.0], [1.125, 1.678, 31.401]], "atoms_x_y_z_A": "Pt -1.56 4.03 -6.95; Pt 1.27 4.02 -6.94; Pt -0.16 1.57 -6.94; Pt 2.67 1.58 -6.90; Pt 1.24 0.76 -4.71; Pt 4.08 0.75 -4.69; Pt -0.16 3.20 -4.69; Pt 2.67 3.21 -4.69; Pt -0.17 4.84 -2.47; Pt 1.24 2.37 -2.39; Pt 4.06 2.39 -2.38; Pt 2.66 4.83 -2.36; Al 3.75 3.22 -0.01; Sc 3.67 0.00 0.00; Al 0.93 1.68 0.01; N -2.68 4.90 0.42; N 2.71 1.77 0.62; N -0.11 3.13 0.62; Al 2.78 1.67 2.50; Al -0.04 3.23 2.50; Sc -2.79 4.90 2.60; N 0.76 4.90 2.93; N 3.82 3.12 3.09; N 1.00 1.78 3.09; Al 3.74 3.22 4.97; Al 0.92 1.68 4.97; Sc 0.84 4.90 5.09; N -2.70 4.90 5.38; N 2.70 1.79 5.58; N -0.12 3.12 5.58; Al 2.78 1.68 7.46; Al -0.04 3.22 7.46; Sc -2.77 4.90 7.55; N 0.77 4.90 7.85; N 3.82 3.12 8.06; N 1.00 1.78 8.06; Al 3.74 3.22 9.94; Al 0.92 1.68 9.94; Sc 0.85 4.90 10.02; N -2.70 4.90 10.35; N 2.70 1.78 10.53; N -0.11 3.13 10.53; Al 2.78 1.68 12.42; Al -0.04 3.23 12.42; Sc -2.78 4.90 12.53; N 0.76 4.90 12.85; N 3.82 3.12 13.01; N 1.00 1.79 13.01; Al 3.74 3.21 14.89; Al 0.92 1.69 14.89; Sc 0.84 4.90 15.01; N -2.69 4.90 15.27; N 2.68 1.79 15.52; N -0.14 3.11 15.52; Mg -2.71 4.89 17.35; Mg 2.87 1.66 17.51; Mg 0.04 3.22 17.51; N 1.03 4.89 17.91; N 0.98 1.60 18.60; N -1.85 3.27 18.69; Pt 1.02 0.01 19.95; Pt -0.44 2.39 19.97; Pt 0.99 4.90 19.97; Pt 2.34 2.48 19.97; Pt 0.97 1.62 22.18; Pt -0.44 4.06 22.24; Pt 3.79 1.63 22.26; Pt 2.40 4.07 22.26"}}, "notes_on_the_results": {"doubts": ["With the film polarised upwards, it didn't keep its starting state throughout. Its middle is no longer one crystal: its layers differ, or its cells side by side do, as in domains. So no barrier or polarisation is given."]}, "run_times": ["r²SCAN+rVV10 relaxation of the film's bulk crystal in VASP (12 atoms): 1,844 s on 32 vCPUs (AMD EPYC).", "r²SCAN+rVV10, PBEsol, LDA, RPBE, TASK band edges of the film's bulk crystal in VASP (12 atoms): 82 s on 32 vCPUs (Intel Xeon).", "HSE06 band edges of the film's bulk crystal in VASP (12 atoms): 927 s on 32 vCPUs (AMD EPYC).", "r²SCAN+rVV10 Berry phases and PBEsol optical permittivity of the film's bulk crystal in VASP (12 atoms): 672 s on 32 vCPUs (AMD EPYC).", "r²SCAN+rVV10 relaxation of an electrode's bulk crystal in VASP (4 atoms): 309 s on 16 vCPUs (AMD EPYC).", "search for an interface's structure with the learned potential PET-MAD, 4 runs (44 atoms): 188 to 263 s each on 32 vCPUs (AMD EPYC, Intel Xeon).", "first relaxation of a capacitor with the learned potential PET-MAD, 16 runs (56 to 68 atoms): 12 to 23 s each on 8 vCPUs (AMD EPYC, Intel Xeon).", "r²SCAN+rVV10 relaxation of a capacitor in VASP, with steps from PET-MAD, 16 runs (56 to 68 atoms): 666 to 2,480 s each on 32 vCPUs (AMD EPYC, Intel Xeon).", "r²SCAN+rVV10 single point of a capacitor in VASP, with Bader charges by critic2, 3 runs (68 atoms): 491 to 697 s each on 32 vCPUs (AMD EPYC).", "PBEsol, LDA, RPBE single points of a capacitor in VASP, 3 runs (68 atoms): 355 to 623 s each on 32 vCPUs (AMD EPYC).", "PBEsol single point of a capacitor in VASP, 3 runs (68 atoms): 403 to 540 s each on 32 vCPUs (AMD EPYC, Intel Xeon).", "r²SCAN+rVV10 single point of a capacitor with spin in VASP, 3 runs (68 atoms): 984 to 1,112 s each on 32 vCPUs (AMD EPYC, Intel Xeon).", "single points of a capacitor in VASP, with no result: 1,100 s on 32 vCPUs (AMD EPYC).", "r²SCAN+rVV10 band edges and Berry phase of a crystal that repeats the film's middle in VASP, 3 runs (12 atoms): 84 to 129 s each on 32 vCPUs (AMD EPYC).", "TASK single point of a capacitor in VASP, 2 runs (68 atoms): 406 to 407 s each on 32 vCPUs (AMD EPYC)."]}